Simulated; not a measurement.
{"formula": "AcRuAsH", "space_group": "P4/nmm", "property": "relaxed structure and formation energy", "method": {"name": "r²SCAN", "program": "dft", "known_error": "On compounds other than oxides and halides in our tests, it missed measured formation enthalpies by 0.06 eV per atom and volumes by 1.6% on average."}, "notes": ["A learned potential took the relaxation's first steps, and DFT finished it. No distortion of lower symmetry was looked for, except any that an order of spins or orbitals brings, so the crystal may be unstable against one.", "The values with spin–orbit coupling rest on a further run, with no atom moved. All the others leave it out.", "The hull is built from a list of measured and predicted phases of these elements, in the same method. Most of those were relaxed by a learned potential and then loosely by DFT, which in a few left the potential's cell as it was.", "In our tests the cohesive energies of 22 transition metals missed by 0.4 eV per atom on average, and a compound carries its elements' errors in proportion.", "The states at the Fermi level are averaged over about 0.1 eV.", "The formation energy leaves out zero-point energy, which matters with so much hydrogen.", "The formation energy is relative to fcc Ac, hcp Ru, black As (not its usual form) and H₂ molecules.", "Our list of phases has no other structure of this formula, so none was compared.", "Actinium has no stable isotope, so this crystal is radioactive."], "structure": {"origin_choice": 2, "cell": {"a": 4.231, "c": 8.301}, "sites": [["Ac", "2c", 0.25, 0.25, 0.321], ["Ru", "2a", 0.75, 0.25, 0], ["As", "2c", 0.25, 0.25, 0.8486], ["H", "2b", 0.75, 0.25, 0.5]], "relaxed_in": "r²SCAN", "before_relaxation": {"source": "a calculated one from the Alexandria database", "space_group": "P4/nmm", "origin_choice": 2, "cell": {"a": 4.254, "c": 8.203}, "sites": [["Ac", "2c", 0.25, 0.25, 0.3226], ["Ru", "2a", 0.75, 0.25, 0], ["As", "2c", 0.25, 0.25, 0.8439], ["H", "2b", 0.75, 0.25, 0.5]]}}, "values": {"formation_energy_eV_per_atom": -0.874, "energy_above_hull_meV_per_atom": 36, "cohesive_energy_eV_per_atom": 4.63, "band_gap_eV": 0.0, "states_at_fermi_level_per_eV_per_atom": 0.44, "unenhanced_sommerfeld_coefficient_mJ_per_K2_per_mol_of_atoms": 1.04, "density_g_per_cm3": 9.03, "volume_Å3_per_atom": 18.57, "magnetic_order": "none", "formation_energy_with_spin_orbit_eV_per_atom": -0.873, "band_gap_with_spin_orbit_eV": 0.0, "states_at_fermi_level_with_spin_orbit_per_eV_per_atom": 0.44, "dimensions_of_bonding": 3, "is_polar": false, "nearest_neighbours_Å": {"Ru–As": 2.46, "Ac–H": 2.58}, "neighbours": {"Ac": "4 H at 2.58 Å, 4 As at 3.31 Å and 4 Ru at 3.40 Å [AcH₄As₄ square antiprism; 1 more As at 3.92 Å]", "Ru": "4 As at 2.46 Å, 4 Ru at 2.99 Å and 4 Ac at 3.40 Å [RuAs₄ tetrahedron, angles 105 to 119°]", "As": "4 Ru at 2.46 Å and 4 Ac at 3.31 Å", "H": "4 Ac at 2.58 Å"}, "lowest_mixture_of_other_formulas": [{"formula": "AcAs", "space_group": "Fm-3m", "share_of_atoms": 0.375, "formation_energy_eV_per_atom": -1.782, "structure_is_by_analogy": true}, {"formula": "AcRuH4", "space_group": "Ama2", "share_of_atoms": 0.375, "formation_energy_eV_per_atom": -0.531, "structure_is_by_analogy": true}, {"formula": "Ru", "share_of_atoms": 0.156}, {"formula": "RuAs2", "space_group": "Pnnm", "share_of_atoms": 0.094, "formation_energy_eV_per_atom": -0.451, "structure_is_from": "the Materials Project"}], "energy_above_that_mixture_meV_per_atom": 36}, "notes_on_the_results": {"notes": ["Through its 4 As and 4 H, Ac shares faces with 4 Ac, edges with 4 Ac and 4 Ru, and corners with 4 Ac and 8 Ru. Through its 4 As, Ru shares edges with 4 Ac and 4 Ru, and corners with 8 Ac and 4 Ru (Ru–As–Ru 119°).", "No lower state came from starting with parallel or opposed spins."]}, "run_times": {"relaxation_and_ground_state": ["The learned potential PET-MAD, first guess at the structure, which DFT may not use (8 atoms): 12 s on 4 vCPUs (Intel Xeon).", "r²SCAN single point, 10 runs: from 20 s (8 atoms, 216 k-points, light settings) to 2.7 min (16 atoms, 144 k-points, spin-polarised, light settings) on 4 vCPUs (Intel Xeon), summing to 9.3 min.", "r²SCAN single point, 2 runs (16 atoms, spin-polarised, light settings): 45 s (147 k-points) and 57 s (108 k-points) on 16 vCPUs (Intel Xeon).", "r²SCAN relaxation (8 atoms, 294 k-points, 8 steps): 2.1 min on 4 vCPUs (Intel Xeon).", "r²SCAN single point with band energies (8 atoms, 294 k-points, bands at 158 k-points): 57 s on 4 vCPUs (Intel Xeon).", "r²SCAN single point with density of states (8 atoms, 128 k-points, 1,024-point k-mesh for the density of states): 30 s on 4 vCPUs (Intel Xeon).", "r²SCAN+SOC single point with density of states (8 atoms, 128 k-points, 1,024-point k-mesh for the density of states): 1.9 min on 16 vCPUs (Intel Xeon).", "Together these used 1.8 vCPU-hours."]}}